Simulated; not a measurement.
{"formula": "Rb2NaMnO4", "space_group": "P2_1/m", "property": "lattice thermal conductivity", "of": {"temperature_K": 300}, "method": {"name": "the phonons' Boltzmann equation with three-phonon, four-phonon and isotope scattering but none by spins, and wave-like tunnelling between branches, on forces from r²SCAN+U", "program": "The DFT code, phono3py 4.13 and FourPhonon 1.3, with our own scripts for the force constants", "known_error": "In our test of r²SCAN near 300 K on 7 crystals with such strongly damped phonons, it was typically a factor of 1.4 from the measured value, and mostly too low. None of those was a metal or a magnet, or held hydrogen."}, "notes": ["The conductivity is a mean over directions, for the perfect lattice as it is at 0 K, whether or not that survives to this temperature.", "The force constants were fitted to the forces in 86 randomly displaced supercells, with Born charges found by perturbation theory with PBEsol+U, on the crystal as relaxed in that, with a U of 3.9 eV on Mn.", "The forces are those of the ferromagnetic state that was calculated, at 0 K. Heat that the spins carry is left out, and so is their scattering of phonons. That scattering would lower the lattice's part, above all where the spins are disordered. In our test at 300 K, MnF₂, MnO and MnTe, and NiO and Fe₂O₃ with a U, came out at 0.7 to 1.4 times their measured conductivities, but Cr₂O₃ at 3.4 times.", "The strongest bonds set the cubic forces' share, which says little of a loosely held atom.", "The carriers' medians are weighted by the heat that each mode carries, and that of the free path needn't be the product of the other two. These medians follow whichever modes still carry the heat, so more scattering can raise them.", "Branches are counted from the lowest at each wavevector.", "The phonons' mesh has 567 wavevectors, and a listed mode's share of the heat is that of all its equivalent wavevectors together. The modes nearest Γ also stand for the longer waves that the mesh misses, so their shares, and those of the lowest frequencies, depend on the mesh. The four-phonon rates are sampled at random, so the lifetime and share of a mode that is scattered mostly that way can be far off.", "Tunnelling between branches is in the conductivity, and is left out of the shares of the heat and of the medians.", "An element's sites are numbered in the order in which the structure lists them.", "The heat capacity and the diffusivity too are the vibrations' alone.", "Wavevectors q are in the reciprocal axes of the conventional cell.", "The remaining notes are on the crystal's structure and ground state.", "In our tests on oxides, the gap in r²SCAN with a U missed measured ones by 0.5 eV on average, and was about as often too wide as too narrow.", "r²SCAN+U can choose the wrong magnetic order, or give one to a crystal that really has none."], "caution": "Some of these results are doubtful; see the notes after them.", "structure": {"cell": {"a": 5.903, "b": 5.963, "c": 7.869, "beta": 92.45}, "sites": [["Rb", "2e", 0.1298, 0.25, 0.1749], ["Rb", "2e", 0.6953, 0.25, 0.489], ["Na", "2e", 0.6205, 0.25, 0.9702], ["Mn", "2e", 0.2015, 0.25, 0.7446], ["O", "2e", 0.2002, 0.25, 0.5307], ["O", "2e", 0.9338, 0.25, 0.8145], ["O", "4f", 0.3423, 0.0218, 0.8242]], "relaxed_in": "r²SCAN+U (U = 1.7 eV on Mn)", "starting_structure": "a measured one from the Crystallography Open Database"}, "values": {"conductivity_W_per_m_K": 0.74, "conductivity_by_axis_W_per_m_K": {"a": 0.75, "b": 0.76, "c": 0.7}, "isotopically_pure_conductivity_W_per_m_K": 0.74, "conductivity_in_100_nm_grains_W_per_m_K": 0.68, "conductivity_by_axis_within_one_100_nm_grain_W_per_m_K": {"a": 0.67, "b": 0.72, "c": 0.63}, "frequency_below_which_heat_is_carried_in_100_nm_grains_cm-1": {"50%": 47, "90%": 264}, "percent_of_heat_by_the_lowest_three_branches_in_100_nm_grains": 55, "lattice_thermal_diffusivity_mm2_per_s": 0.37, "isochoric_heat_capacity_MJ_per_m3_K": 1.98, "heat_carriers": {"median_free_path_nm": 3.2, "median_speed_km_per_s": 2.0, "median_lifetime_ps": 1.7, "percent_of_heat_capacity_that_carries_half_the_heat": 1.1}, "frequency_below_which_heat_is_carried_cm-1": {"50%": 39, "90%": 247}, "percent_of_heat_by_frequency_cm-1": {"0 to 50": 58, "50 to 100": 24, "100 to 150": 5, "150 to 200": 2, "200 to 250": 1, "250 to 300": 1, "300 to 350": 3, "350 to 400": 2, "over 400": 3}, "percent_of_heat_by_branch": {"1": 13, "2": 30, "3": 17, "4": 4, "5": 4, "6": 2, "7 to 48": 29}, "modes_that_carry_the_most_heat": [{"branch": 2, "at": "q = (1/9, 0, 0)", "equivalent_wavevectors": 2, "frequency_cm-1": 15, "speed_km_per_s": 2.4, "lifetime_ps": 45, "percent_of_heat": 5.5}, {"branch": 3, "at": "q = (0, 0, 1/7)", "equivalent_wavevectors": 2, "frequency_cm-1": 28, "speed_km_per_s": 4.5, "lifetime_ps": 9.3, "percent_of_heat": 3.8}, {"branch": 2, "at": "q = (0, 0, 1/7)", "equivalent_wavevectors": 2, "frequency_cm-1": 14, "speed_km_per_s": 2.3, "lifetime_ps": 33, "percent_of_heat": 3.6}, {"branch": 2, "at": "q = (0, 1/9, 0)", "equivalent_wavevectors": 2, "frequency_cm-1": 14, "speed_km_per_s": 2.2, "lifetime_ps": 28, "percent_of_heat": 2.8}, {"branch": 2, "at": "q = (1/9, 1/9, 0)", "equivalent_wavevectors": 4, "frequency_cm-1": 23, "speed_km_per_s": 2.8, "lifetime_ps": 7.2, "percent_of_heat": 1.9}, {"branch": 2, "at": "q = (1/9, 1/9, 1/7)", "equivalent_wavevectors": 4, "frequency_cm-1": 28, "speed_km_per_s": 3.1, "lifetime_ps": 5.6, "percent_of_heat": 1.7}, {"branch": 3, "at": "q = (1/9, 1/9, 0)", "equivalent_wavevectors": 4, "frequency_cm-1": 29, "speed_km_per_s": 3.5, "lifetime_ps": 3.5, "percent_of_heat": 1.5}, {"branch": 2, "at": "q = (0, 1/9, 1/7)", "equivalent_wavevectors": 4, "frequency_cm-1": 23, "speed_km_per_s": 2.5, "lifetime_ps": 6.7, "percent_of_heat": 1.4}], "heat_capacity_weighted_anharmonic_linewidth_percent_of_frequency": 7.8, "that_linewidth_without_four_phonon_scattering_percent": 4.4, "cubic_forces_at_classical_thermal_displacements_percent_of_harmonic": 19, "four_phonon_percent_of_heat_carrying_phonons_scattering": 32, "tunnelling_percent_of_conductivity": 35}, "ground_state": {"method": "r²SCAN+U", "program": "dft", "energy_above_hull_meV_per_atom": 0, "magnetic_order": "ferromagnetic", "kind_of_order_is_decided_in_this_method": false}, "notes_on_the_results": {"notes": ["The conductivity would be 48% higher without four-phonon scattering, and unchanged in the relaxation-time approximation.", "Our own correction for the longest sound waves, which phono3py's mesh samples poorly, gives 9% of the conductivity.", "The grains' walls are taken to scatter every phonon. The conductivity in grains includes 0.26 W/(m K) of tunnelling, which was calculated again with the walls' scattering added to the modes' widths. The values by axis within one grain include tunnelling.", "Tunnelling isn't calculated again for the mean values without four-phonon scattering and with one isotope of each element, but is held at 0.26 W/(m K).", "By the fitted force constants, the lowest optical mode at Γ is 40 cm⁻¹, moving the atoms mostly along a, with 67% of its kinetic energy on Rb (57% on Rb1 and 10% on Rb2) and 19% on O (13% on O3); and the lowest mode of the waves that double the cell, at q = (1/2, 0, 0), is 22 cm⁻¹, with 52% of its kinetic energy on Rb (52% on Rb1) and 40% on O (23% on O3 and 17% on O2). Under 40 cm⁻¹ the fit can be off by tens of cm⁻¹, and can hide a weak instability. A mode can be low because its atoms are heavy, so these shares needn't show which atom is held most loosely.", "At 300 K its phonons are strongly damped. Heat then also shifts their frequencies, which is left out, and can change the value by a third or more.", "A separate calculation of its harmonic spectrum, by frozen waves, found no imaginary mode at its own wavevectors.", "The remaining notes are on the crystal's structure and ground state.", "The magnetic order is undecided, since the lowest states are too close to rank with confidence.", "The gap depends on the order: in r²SCAN+U and on the same k-points, another state, with opposed spins and no net moment, has a gap that is 0.18 eV wider."]}, "run_times": {"this_property": ["Drawing of randomly displaced supercells: 2 s on 4 vCPUs (AMD EPYC).", "r²SCAN+U single point, 90 runs (spin-polarised): from 10 s (48 atoms, 4 k-points) to 51 s (80 atoms, 2×2×2 k-mesh) on 16 vCPUs (AMD EPYC), summing to 34 min.", "PBEsol+U single point, 4 runs (16 atoms, spin-polarised): from 8 s (24 k-points, light settings) to 14 s (36 k-points) on 4 vCPUs (AMD EPYC), summing to 43 s.", "PBEsol+U single point (16 atoms, 150 k-points, spin-polarised): 12 s on 16 vCPUs (AMD EPYC).", "PBEsol+U search for the lowest filling of the orbitals, 2 runs (16 atoms, 12 k-points, spin-polarised, light settings): 7 s each on 4 vCPUs (AMD EPYC).", "PBEsol+U relaxation (16 atoms, 36 k-points, spin-polarised, 6 steps): 15 s on 16 vCPUs (AMD EPYC).", "PBEsol+U single point with band energies, 3 runs (16 atoms, 150 k-points, spin-polarised): from 14 s (bands at 9 k-points) to 21 s (bands at 99 k-points) on 16 vCPUs (AMD EPYC), summing to 52 s.", "PBEsol+U DFPT permittivity and Born charges with their ground state (16 atoms, 60 k-points, further k-points of its own for the field's response, spin-polarised): 56 s on 16 vCPUs (AMD EPYC).", "phono3py and FourPhonon, phonon Boltzmann transport with three-phonon scattering and randomly sampled four-phonon processes, after a fit of force constants to given forces (16 atoms, 567 three-phonon q-points): 4.9 min on 16 vCPUs (AMD EPYC).", "Together these used 11 vCPU-hours."]}}